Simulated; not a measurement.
{"material": "amorphous SiO₂/largely crystalline HfO₂ with an oxide layer of 50% Yb and 50% Zr, at 3.6×10¹⁴ cations/cm²", "family": "thinner and thicker dipole layers between amorphous silica and largely crystalline hafnia", "design": {"dopant": "Zr", "codopant": "Yb", "share": 50, "cations": 4}, "added_cations_1e14_per_cm2": {"Yb": 1.81, "Zr": 1.81}, "method": "Learned potentials made this structure. NEP89 quenched the two films, and PET-MAD relaxed them, and then, with every mass set to 25 u, melted the middle of the stack at 5000 K, held it at 3200 K for 4.5 ps, cooled it to 1400 K in 9 ps and then to 100 K, and relaxed it. r²SCAN in VASP at 420 eV (PAW, Γ point, dipole correction) then relaxed it for up to 12 steps, towards 0.12 eV/Å. Atoms tagged 0 stayed where the potentials put them, and those tagged 2 moved as one body. A threshold shift is the vacuum step of a blank, which is the same stack with a layer of HfO₂, less this stack's. The learned potential is poor for open 4f shells, so it melted Lu in place of Yb, and only the DFT relaxation tells the two apart. There Yb is trivalent, with its 4f electrons held in the core, so their levels are left out of the gap. Our DFT code has no PAW file of Eu, Gd or Yb with 4f in the core, so VASP calculated these cells. The undoped ones are our DFT code's. The blank's layer has as many cations as this one. What HSE06 adds to the blank is taken from a blank with eight. No cell was tested for whether bonds still join the silica to the hafnia.", "check_against_measurements": "At this dose the method failed its check. With La, Al and Y, mean shifts from the blank were 0.165 V off, where predicting no shift gives 0.166, though the three came out in the measured order. From the stack with no layer, which wasn't the check's zero, they were 0.05 V off. The measured values were interpolated or scaled from other doses, and the other elements and quantities are unchecked at this one. No measured shift was compared for Yb. No measured shift was compared for Zr.", "limits": "There is no silicon channel, gate metal or fixed charge, and the layer was put at the interface by hand. The potentials have no explicit long-range electrostatics. PET-MAD's energies favour large dipoles more than r²SCAN's do, so it probably exaggerates differences between layers. The slab's free faces can set its gap. The melt's height is fixed by an assumed volume for each oxide, which the added thickness mostly repeats.", "note": "This is one small glass. Its step scatters from glass to glass by 0.6 to 1.2 V, depending on the layer, so only the mean of many is a prediction. A state's shares are of its weight inside VASP's PAW spheres, and another division would give other shares.", "zero_of_the_shifts": "The blank only adds HfO₂ to HfO₂, which should shift nothing, yet its vacuum step lies 0.21 ± 0.05 V from that of the stack with no layer, for an unknown cause. So the zero of these shifts is unsure by about that much, and those from the blank were mostly more negative than the measured ones. This layer's mean shift is negative from the blank and positive from the stack with no layer, so the calculation doesn't show which way it moves a threshold.", "threshold_shift_of_all_cells_V": {"mean": -0.121, "standard_error": 0.069, "cells": 128, "mean_from_the_stack_with_no_layer": 0.092}, "r2SCAN": {"vacuum_step_hafnia_less_silica_eV": -1.732, "slab_gap_eV": 3.802, "highest_filled_state_shares": {"O": 0.92, "Si": 0.0, "Hf": 0.08, "Zr": 0.0, "Yb": 0.0}, "lowest_empty_state_shares": {"O": 0.18, "Si": 0.0, "Hf": 0.8, "Zr": 0.02, "Yb": 0.01}, "threshold_shift_V": -0.086, "largest_force_left_eV_per_angstrom": 0.304, "dopants": {"Yb": {"effective_coordination_number": 4.45, "oxygen_bond_angstrom": 2.172, "share_of_its_oxygens_on_Si": 0.5, "share_of_its_oxygens_on_Hf": 0.6}, "Zr": {"effective_coordination_number": 5.37, "oxygen_bond_angstrom": 2.073, "share_of_its_oxygens_on_Si": 0.42, "share_of_its_oxygens_on_Hf": 0.67}}, "Si_O_Si_bridges": 42, "oxygens_on_one_Si": 12, "O_O_bonds": 0}, "structure_from_the_learned_potentials": {"cell_angstrom": [10.5, 10.5, 28.0], "elements": "O O O Si O O Si Si O O O O O O Si O O Si Si O O O Si O O Si Si Si Si O O O Si Si O O O O O O O O O Si O Si O O O O O O Si Si Si O Si O Si O Si O O Si O Si Si O O O O O O O Hf Hf O O O Hf O O O Hf O Hf Hf O O O O Hf O Hf O O Hf O Hf O Hf O O Hf O Hf O O O O O O Hf O O O O Hf Hf Hf O O O O O Hf O Hf O O O Hf Hf Hf O O Hf O Hf O O O O O Zr O O Yb O Zr O O Yb O O", "tags": "01010100010011000111100111110000001010000111001100110011100000001111001121211112211112222111111121111222212212222111221122211112121121122122112111111111111", "positions_angstrom": [[1.491, 1.993, 8.932], [3.509, 1.945, 12.639], [9.067, 2.102, 5.427], [8.442, 5.637, 14.974], [9.126, 8.83, 7.584], [3.004, 3.724, 10.682], [10.117, 4.784, 8.308], [3.852, 3.66, 6.596], [1.049, 8.034, 7.651], [5.377, 8.602, 9.957], [8.272, 7.332, 5.584], [5.706, 0.946, 8.154], [7.353, 2.258, 9.664], [0.319, 10.16, 9.078], [5.2, 6.271, 7.21], [8.322, 10.027, 5.389], [3.523, 3.583, 8.156], [0.645, 0.977, 9.909], [3.817, 3.535, 12.072], [0.267, 3.785, 12.49], [7.385, 10.145, 9.933], [2.605, 4.09, 5.683], [10.39, 8.672, 8.587], [1.535, 0.664, 11.265], [7.742, 7.589, 10.59], [8.354, 2.201, 10.913], [6.737, 8.864, 10.746], [9.843, 4.607, 11.45], [1.323, 4.971, 6.058], [8.034, 4.657, 5.78], [4.728, 7.453, 6.204], [4.507, 6.543, 8.658], [7.152, 0.854, 8.905], [3.943, 8.838, 6.5], [2.932, 7.874, 10.468], [4.949, 4.838, 6.506], [10.275, 4.616, 9.89], [9.481, 3.463, 7.604], [6.614, 1.457, 5.708], [8.233, 0.871, 7.686], [0.058, 4.29, 5.318], [6.539, 9.09, 12.319], [3.738, 9.861, 11.981], [4.055, 7.958, 9.319], [1.112, 4.947, 7.686], [1.286, 8.006, 6.038], [9.802, 1.661, 10.484], [3.733, 1.408, 10.087], [4.82, 10.1, 6.073], [6.773, 6.34, 7.471], [8.43, 3.75, 11.493], [10.214, 7.796, 9.923], [9.26, 3.594, 5.987], [5.319, 1.043, 6.563], [2.936, 2.698, 9.382], [5.418, 3.823, 12.165], [3.163, 0.752, 11.485], [9.29, 6.03, 7.669], [9.034, 8.709, 5.96], [0.013, 8.662, 5.31], [8.076, 6.075, 6.587], [2.578, 8.879, 5.65], [1.52, 6.485, 5.561], [8.101, 0.973, 6.063], [6.528, 9.739, 15.487], [3.131, 8.276, 12.07], [9.25, 7.58, 11.214], [1.75, 8.43, 12.853], [3.565, 8.89, 8.079], [4.25, 2.17, 6.167], [4.147, 7.223, 12.719], [7.639, 1.471, 12.138], [6.746, 5.775, 21.983], [8.649, 2.443, 14.502], [4.033, 6.012, 22.083], [1.689, 7.823, 17.15], [3.328, 4.322, 13.377], [9.618, 4.371, 18.029], [10.48, 6.719, 17.401], [4.15, 2.11, 22.123], [8.057, 0.661, 22.125], [7.324, 2.554, 17.017], [0.23, 2.632, 16.767], [7.62, 0.916, 15.633], [2.43, 6.074, 16.64], [6.815, 7.703, 21.297], [1.251, 3.968, 20.514], [5.112, 7.725, 22.516], [10.331, 3.893, 22.102], [3.601, 8.76, 17.098], [1.935, 4.36, 18.603], [0.082, 3.008, 14.312], [9.59, 6.126, 11.875], [5.834, 8.305, 16.824], [8.084, 1.794, 19.747], [5.955, 1.919, 14.606], [9.408, 9.483, 21.918], [9.231, 0.685, 17.008], [3.63, 5.631, 18.436], [8.725, 7.156, 14.576], [0.791, 0.674, 16.544], [7.874, 8.461, 22.69], [8.161, 6.586, 20.152], [9.024, 5.512, 21.677], [5.541, 2.359, 20.69], [3.562, 2.742, 14.917], [2.564, 2.519, 21.041], [4.744, 5.8, 20.268], [1.508, 0.222, 18.368], [2.179, 5.425, 21.52], [2.828, 0.402, 22.282], [8.333, 9.416, 20.208], [6.235, 4.281, 20.535], [7.748, 5.458, 16.451], [3.383, 10.294, 19.944], [2.289, 7.251, 19.05], [10.107, 7.172, 22.163], [4.023, 9.339, 21.752], [3.746, 0.043, 17.924], [7.49, 8.66, 13.99], [4.481, 4.06, 22.597], [5.341, 0.42, 22.243], [7.868, 3.7, 21.581], [3.082, 1.299, 16.353], [0.899, 9.219, 15.89], [8.624, 6.257, 18.23], [4.757, 4.158, 15.564], [9.235, 2.204, 21.46], [9.904, 4.847, 15.143], [0.056, 0.755, 22.07], [7.494, 7.797, 17.693], [9.037, 2.45, 18.089], [6.677, 0.52, 20.617], [0.785, 4.69, 16.889], [0.8, 1.109, 14.45], [2.727, 7.753, 21.978], [1.537, 0.623, 20.549], [6.002, 7.392, 14.97], [1.143, 7.23, 20.771], [5.648, 9.174, 20.35], [0.139, 2.246, 19.87], [10.45, 5.608, 20.145], [0.685, 9.199, 20.886], [4.716, 3.909, 18.484], [6.979, 2.968, 13.287], [1.839, 3.651, 15.309], [5.156, 6.306, 17.389], [5.028, 5.807, 13.884], [7.23, 4.628, 18.872], [6.127, 4.271, 17.122], [9.3, 8.677, 12.388], [8.751, 10.175, 14.476], [0.261, 9.536, 13.731], [7.308, 4.943, 13.983], [5.653, 10.337, 17.863]]}, "structure_after_r2SCAN": {"cell_angstrom": [10.5, 10.5, 28.0], "elements": "O O O Si O O Si Si O O O O O O Si O O Si Si O O O Si O O Si Si Si Si O O O Si Si O O O O O O O O O Si O Si O O O O O O Si Si Si O Si O Si O Si O O Si O Si Si O O O O O O O Hf Hf O O O Hf O O O Hf O Hf Hf O O O O Hf O Hf O O Hf O Hf O Hf O O Hf O Hf O O O O O O Hf O O O O Hf Hf Hf O O O O O Hf O Hf O O O Hf Hf Hf O O Hf O Hf O O O O O Zr O O Yb O Zr O O Yb O O", "tags": "01010100010011000111100111110000001010000111001100110011100000001111001121211112211112222111111121111222212212222111221122211112121121122122112111111111111", "positions_angstrom": [[1.491, 1.993, 8.932], [3.387, 2.08, 12.64], [9.067, 2.102, 5.427], [8.26, 5.923, 14.874], [9.126, 8.83, 7.584], [2.874, 3.807, 10.647], [10.117, 4.784, 8.308], [3.852, 3.66, 6.596], [1.049, 8.034, 7.651], [5.334, 8.602, 9.982], [8.272, 7.332, 5.584], [5.706, 0.946, 8.154], [7.351, 2.279, 9.636], [0.305, 10.171, 9.083], [5.2, 6.271, 7.21], [8.322, 10.027, 5.389], [3.523, 3.583, 8.156], [0.605, 1.006, 9.896], [3.81, 3.611, 11.96], [0.262, 3.954, 12.452], [7.373, 10.15, 9.926], [2.605, 4.09, 5.683], [10.39, 8.672, 8.587], [1.471, 0.718, 11.282], [7.68, 7.632, 10.66], [8.333, 2.288, 10.898], [6.685, 8.915, 10.754], [9.816, 4.747, 11.425], [1.323, 4.971, 6.058], [8.034, 4.657, 5.78], [4.728, 7.453, 6.204], [4.507, 6.543, 8.658], [7.152, 0.854, 8.905], [3.943, 8.838, 6.5], [2.876, 7.944, 10.458], [4.949, 4.838, 6.506], [10.274, 4.708, 9.886], [9.481, 3.463, 7.604], [6.614, 1.457, 5.708], [8.233, 0.871, 7.686], [0.058, 4.29, 5.318], [6.45, 9.244, 12.302], [3.679, 9.965, 11.984], [4.027, 7.958, 9.324], [1.112, 4.947, 7.686], [1.286, 8.006, 6.038], [9.776, 1.715, 10.475], [3.702, 1.493, 10.124], [4.82, 10.1, 6.073], [6.773, 6.34, 7.471], [8.414, 3.866, 11.432], [10.162, 7.823, 9.926], [9.26, 3.594, 5.987], [5.319, 1.043, 6.563], [2.895, 2.75, 9.381], [5.404, 3.715, 11.798], [3.101, 0.861, 11.514], [9.29, 6.03, 7.669], [9.034, 8.709, 5.96], [0.013, 8.662, 5.31], [8.076, 6.075, 6.587], [2.578, 8.879, 5.65], [1.52, 6.485, 5.561], [8.101, 0.973, 6.063], [6.425, 10.12, 15.446], [3.006, 8.42, 12.048], [9.205, 7.696, 11.234], [1.615, 8.627, 12.807], [3.565, 8.89, 8.079], [4.25, 2.17, 6.167], [3.994, 7.389, 12.763], [7.608, 1.619, 12.151], [6.515, 6.271, 21.844], [8.531, 2.745, 14.426], [3.803, 6.508, 21.944], [1.526, 8.176, 16.993], [3.487, 4.478, 13.278], [9.472, 4.749, 17.893], [10.322, 7.08, 17.23], [3.92, 2.606, 21.984], [7.827, 1.157, 21.986], [7.208, 2.925, 16.937], [0.086, 3.012, 16.603], [7.533, 1.273, 15.554], [2.287, 6.458, 16.486], [6.585, 8.199, 21.158], [1.021, 4.464, 20.375], [4.882, 8.221, 22.377], [10.101, 4.388, 21.963], [3.432, 9.142, 17.024], [1.759, 4.796, 18.478], [-0.039, 3.314, 14.284], [9.539, 6.246, 11.906], [5.685, 8.718, 16.775], [7.869, 2.278, 19.623], [5.839, 2.284, 14.546], [9.178, 9.979, 21.779], [9.1, 1.067, 16.937], [3.47, 6.043, 18.314], [8.529, 7.436, 14.458], [0.632, 1.027, 16.431], [7.644, 8.957, 22.551], [7.93, 7.081, 20.013], [8.794, 6.008, 21.538], [5.31, 2.855, 20.551], [3.412, 3.062, 14.863], [2.334, 3.015, 20.902], [4.514, 6.295, 20.129], [1.293, 0.712, 18.279], [1.949, 5.921, 21.381], [2.598, 0.897, 22.143], [8.102, 9.912, 20.069], [6.005, 4.777, 20.396], [7.583, 5.813, 16.365], [3.141, 10.748, 19.832], [2.06, 7.662, 18.908], [9.877, 7.668, 22.024], [3.793, 9.835, 21.613], [3.548, 0.428, 17.834], [7.386, 8.982, 13.987], [4.251, 4.556, 22.458], [5.111, 0.916, 22.104], [7.638, 4.195, 21.442], [2.88, 1.636, 16.265], [0.757, 9.598, 15.769], [8.482, 6.639, 18.138], [4.536, 4.468, 15.644], [9.005, 2.7, 21.32], [9.727, 5.162, 15.028], [-0.174, 1.251, 21.931], [7.362, 8.178, 17.561], [8.929, 2.829, 17.99], [6.447, 1.015, 20.478], [0.634, 5.084, 16.748], [0.705, 1.453, 14.364], [2.496, 8.249, 21.839], [1.307, 1.119, 20.41], [5.873, 7.799, 14.956], [0.913, 7.726, 20.632], [5.418, 9.67, 20.21], [-0.082, 2.739, 19.738], [10.209, 6.103, 19.984], [0.455, 9.695, 20.747], [4.601, 4.37, 18.482], [6.857, 3.214, 13.14], [1.731, 4.055, 15.184], [4.976, 6.734, 17.277], [4.868, 6.168, 14.089], [7.078, 5.096, 18.778], [6.014, 4.61, 17.064], [9.262, 8.891, 12.312], [8.674, 10.487, 14.426], [0.177, 9.886, 13.589], [7.076, 5.217, 13.927], [5.449, 10.8, 17.789]]}, "run_times": ["melt and quench of 2 cells with the learned potential PET-MAD, 64 runs (155 atoms): 2,494 to 3,785 s each on 4 vCPUs (AMD EPYC, Intel Xeon).", "r²SCAN relaxation in VASP, 128 runs (155 atoms): 905 to 5,719 s each on 16 vCPUs (AMD EPYC, Intel Xeon).", "HSE06 single point in VASP, 4 runs (155 atoms): 1,157 to 1,692 s each on 16 vCPUs (AMD EPYC, Intel Xeon)."]}